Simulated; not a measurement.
{"formula": "IrSi3", "space_group": "P6_3mc", "property": "relaxed structure and ground state", "method": {"name": "vdW-DF3-opt2", "program": "VASP 6.6.1", "in_general": "The crystal is relaxed with density functional theory in VASP, a plane-wave PAW code, using vdW-DF3-opt2, a nonlocal van der Waals functional, with spin. DFT starts from a learned potential's guess (PET-MAD or PET-OMat) where that lies near the starting structure, and from the starting structure too where the guess goes far. A few collinear magnetic orders are tried wherever a moment survives, and the relaxation keeps the starting symmetry unless such an order lowers it. All this is at 0 K, for perfectly ordered crystals, without zero-point energy, spin–orbit coupling or a Hubbard U. VASP gives the energies, forces and stresses, and our own optimiser moves the atoms and the cell, with the stress corrected for the finite cutoff."}, "values": {"volume_Å3_per_atom": 15.68, "density_g_per_cm3": 7.32, "formation_energy_eV_per_atom": 0.122, "band_gap_eV": 0.0, "magnetic_order": "none"}, "structure": {"cell": {"a": 4.773, "c": 6.359}, "sites": [["Ir", "2b", "1/3", "2/3", 0], ["Si", "6c", 0.1671, 0.8329, 0.328]], "relaxed_in": "vdW-DF3-opt2", "starting_structure": "a calculated one from the Materials Project", "before_relaxation": {"space_group": "P6_3mc", "cell": {"a": 4.778, "c": 6.423}, "sites": [["Ir", "2b", "1/3", "2/3", 0], ["Si", "6c", 0.1673, 0.8327, 0.3268]]}}, "notes_on_the_results": {"notes": ["Relaxed IrSi₃: space group P6_3mc, 8 atoms in the primitive cell, 15.68 Å³ per atom, 7.32 g/cm³", "Neighbours: Ir has 9 Si (3 at 2.50 and 6 at 2.63 Å). Si has 4 Si (2 at 2.38 and 2 at 2.39 Å) and 3 Ir (1 at 2.50 and 2 at 2.63 Å).", "Formation energy: 0.122 eV per atom, from fcc Ir (space group Fm-3m) and Si (space group Fd-3m).", "Magnetism: no moments survive from a start with parallel spins.", "Band gap (vdW-DF3-opt2): none, so it is a metal. The density of states at the Fermi level, averaged over about 0.1 eV, is 0.80 per eV per atom."]}, "run_times": {"this_calculation": ["The learned potential PET-MAD, first guess at the structure, which DFT may not use (8 atoms): 11 s on 4 vCPUs (Intel Xeon).", "VASP, vdW-DF3-opt2 single point, 2 runs (8 atoms): 23 s (48 k-points, spin-polarised, light settings) and 43 s (567 k-points) on 16 vCPUs (Intel Xeon).", "The learned potential PET-OMat, finite-difference Hessian to precondition DFT's relaxation (8 atoms): 8 s on 4 vCPUs (Intel Xeon).", "VASP, vdW-DF3-opt2 relaxation (8 atoms, 245 k-points, 4 steps): 80 s on 16 vCPUs (AMD EPYC).", "VASP, vdW-DF3-opt2 single point with band energies (8 atoms, 384 k-points, bands at 104 k-points): 61 s on 16 vCPUs (AMD EPYC).", "Together these used 56 vCPU-minutes."]}}